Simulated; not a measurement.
{"formula": "Sc2ZrMoO8", "space_group": "Cmmm", "property": "Bader charges", "method": {"name": "r²SCAN, with Bader's analysis of the density", "program": "our DFT code", "known_error": "In our tests on over 100 crystals, our DFT code's and VASP's mean charges of an element differed by 0.01 e in the median, and by about 0.3 e at most, in perchlorates, where our DFT code's match a calculation with all the electrons."}, "notes": ["Sites are numbered by element in the order of the structure's list, and are given only where an element's atoms differ by 0.05 e or more.", "A Bader charge is not an oxidation state: in a salt it's usually smaller, and in an alloy it also counts how the atoms share the space.", "Our own script averages the atoms' charges, and gives any maximum of the density on a bond between two like atoms of a non-metal or metalloid to those atoms.", "The remaining notes are on the crystal's structure and ground state.", "The gap in r²SCAN is typically 20 to 30% too narrow, by our tests."], "values": {"mean_charges_e": {"Sc": 2.14, "Zr": 2.7, "Mo": 2.92, "O": -1.24}, "charges_of_unlike_sites_e": {"O1": -1.33, "O2": -1.19, "O3": -1.21}, "mean_basin_volumes_Å3": {"Sc": 8.4, "Zr": 10.3, "Mo": 8.4, "O": 13.6}}, "structure": {"cell": {"a": 6.69, "b": 6.839, "c": 6.299}, "sites": [["Sc", "4k", 0, 0, 0.2482], ["Zr", "2b", 0.5, 0, 0], ["Mo", "2c", 0.5, 0, 0.5], ["O", "4g", 0.196, 0, 0], ["O", "4h", 0.2151, 0, 0.5], ["O", "8n", 0, 0.3121, 0.2718]], "relaxed_in": "r²SCAN", "starting_structure": "a calculated one from the Alexandria database"}, "ground_state": {"method": "r²SCAN", "program": "our DFT code", "energy_above_hull_meV_per_atom": 76, "magnetic_order": "none"}, "run_times": {"this_property": ["Our DFT code, r²SCAN single point with Bader charges (12 atoms, 256 k-points): 16 s on 4 vCPUs (AMD EPYC)."]}}